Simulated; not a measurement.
{"material": "amorphous SiO₂/largely crystalline HfO₂ with an oxide layer of Ce, at 3.6×10¹⁴ cations/cm²", "family": "thinner and thicker dipole layers between amorphous silica and largely crystalline hafnia", "design": {"dopant": "Ce", "codopant": null, "share": 50, "cations": 4}, "added_cations_1e14_per_cm2": {"Ce": 3.63}, "method": "Learned potentials made this structure. NEP89 quenched the two films, and PET-MAD relaxed them, and then, with every mass set to 25 u, melted the middle of the stack at 5000 K, held it at 3200 K for 4.5 ps, cooled it to 1400 K in 9 ps and then to 100 K, and relaxed it. r²SCAN at 500 eV (PAW, Γ point, dipole correction) then relaxed it for up to 12 steps, towards 0.12 eV/Å. Atoms tagged 0 stayed where the potentials put them, and those tagged 2 moved as one body. The undoped stacks' and crystalline oxides' values were calculated beforehand in the DFT code, with the same PAW files. A threshold shift is the vacuum step of a blank, which is the same stack with a layer of HfO₂, less this stack's. The blank's layer has as many cations as this one. What HSE06 adds to the blank is taken from a blank with eight. No cell was tested for whether bonds still join the silica to the hafnia.", "check_against_measurements": "At this dose the method failed its check. With La, Al and Y, mean shifts from the blank were 0.165 V off, where predicting no shift gives 0.166, though the three came out in the measured order. From the stack with no layer, which wasn't the check's zero, they were 0.05 V off. The measured values were interpolated or scaled from other doses, and the other elements and quantities are unchecked at this one. No measured shift was compared for Ce.", "limits": "There is no silicon channel, gate metal or fixed charge, and the layer was put at the interface by hand. The potentials have no explicit long-range electrostatics. PET-MAD's energies favour large dipoles more than r²SCAN's do, so it probably exaggerates differences between layers. The slab's free faces can set its gap. The melt's height is fixed by an assumed volume for each oxide, which the added thickness mostly repeats.", "note": "This is one small glass. Its step scatters from glass to glass by 0.6 to 1.2 V, depending on the layer, so only the mean of many is a prediction. A state's shares are as the DFT code divides it among the atoms, and another division would give other shares.", "zero_of_the_shifts": "The blank only adds HfO₂ to HfO₂, which should shift nothing, yet its vacuum step lies 0.21 ± 0.05 V from that of the stack with no layer, for an unknown cause. So the zero of these shifts is unsure by about that much, and those from the blank were mostly more negative than the measured ones.", "threshold_shift_of_all_cells_V": {"mean": -0.343, "standard_error": 0.061, "cells": 125, "mean_from_the_stack_with_no_layer": -0.133}, "r2SCAN": {"vacuum_step_hafnia_less_silica_eV": -0.281, "slab_gap_eV": 0.563, "highest_filled_state_shares": {"O": 0.94, "Si": 0.02, "Hf": 0.02, "Ce": 0.02}, "lowest_empty_state_shares": {"O": 0.03, "Si": 0.0, "Hf": 0.0, "Ce": 0.97}, "threshold_shift_V": -0.378, "largest_force_left_eV_per_angstrom": 0.118, "dopants": {"Ce": {"effective_coordination_number": 4.06, "oxygen_bond_angstrom": 2.182, "share_of_its_oxygens_on_Si": 0.5, "share_of_its_oxygens_on_Hf": 0.56}}, "Si_O_Si_bridges": 40, "oxygens_on_one_Si": 17, "O_O_bonds": 0}, "structure_from_the_learned_potentials": {"cell_angstrom": [10.5, 10.5, 28.0], "elements": "O O Si O O Si O O O O Si Si O Si O O Si Si Si O Si O O O Si Si O O O O Si Si O O O O Si O O O O O Si O Si Si O Si O O O O Si O O O O O O O O Si O Si Si Si O O Si O O O O O Hf O O O O O O Hf Hf Hf Hf O Hf Hf O O O O O O O Hf O Hf O O O O O O Hf O Hf Hf O O Hf O Hf O O O O O Hf Hf Hf O O Hf O O O Hf O O O Hf Hf O O Hf O O O O Hf Hf O O Ce O Ce Ce O O O O O Ce O O", "tags": "100111001101111001110010100101000110100000010100001100010110011111110101211221212111122111112222212112211222112221221111111122221112212212112222111111111111", "positions_angstrom": [[0.36, 9.519, 12.725], [4.109, 6.675, 7.364], [1.584, 4.051, 7.888], [10.168, 9.484, 15.608], [8.404, 5.181, 12.798], [1.692, 6.057, 14.188], [2.352, 7.379, 5.611], [8.678, 5.124, 7.505], [2.183, 10.495, 9.662], [6.627, 6.305, 11.209], [1.629, 8.667, 6.332], [7.809, 6.614, 12.36], [9.169, 7.497, 11.906], [2.063, 8.793, 9.516], [3.506, 2.337, 9.847], [1.655, 8.47, 7.958], [7.398, 9.168, 8.42], [10.072, 9.681, 17.386], [7.375, 10.227, 11.204], [8.364, 10.236, 12.437], [3.836, 0.393, 6.189], [2.869, 3.189, 7.42], [5.53, 0.548, 13.461], [0.127, 3.354, 7.723], [4.142, 10.286, 13.65], [7.943, 5.652, 6.14], [7.91, 9.407, 5.32], [0.952, 8.232, 10.546], [6.96, 10.434, 7.5], [0.304, 1.627, 13.423], [5.672, 6.67, 7.784], [6.789, 10.482, 5.88], [5.194, 10.15, 5.639], [3.59, 8.341, 10.015], [4.79, 0.156, 10.053], [5.534, 3.272, 6.546], [0.238, 8.02, 12.046], [0.074, 8.82, 5.844], [6.182, 8.06, 8.48], [6.534, 6.389, 6.453], [7.602, 4.289, 5.268], [2.514, 9.981, 5.937], [3.943, 3.288, 6.19], [3.323, 5.85, 14.153], [9.007, 8.393, 6.046], [4.571, 9.329, 10.926], [3.984, 0.674, 7.795], [2.973, 6.073, 6.358], [8.116, 2.613, 7.171], [3.692, 1.853, 5.435], [8.769, 3.264, 9.548], [1.889, 4.309, 9.49], [9.042, 3.619, 8.019], [3.614, 4.779, 5.536], [7.008, 1.477, 5.235], [9.333, 0.747, 17.21], [8.846, 6.849, 5.494], [2.373, 3.154, 11.907], [8.899, 2.787, 12.051], [8.65, 8.45, 7.645], [5.913, 5.393, 8.752], [3.582, 0.862, 9.295], [7.184, 1.28, 10.733], [7.877, 2.752, 10.823], [3.014, 3.744, 10.542], [5.853, 5.099, 10.389], [1.099, 6.951, 12.92], [4.254, 4.806, 10.709], [7.038, 2.917, 6.005], [7.975, 9.544, 9.849], [1.665, 5.462, 7.109], [1.312, 6.616, 15.639], [0.381, 5.998, 22.758], [1.142, 9.977, 17.811], [2.66, 4.127, 18.651], [8.021, 7.739, 20.75], [5.301, 0.744, 20.945], [9.234, 8.087, 17.259], [8.066, 2.487, 22.704], [3.695, 9.526, 19.118], [0.376, 2.498, 22.764], [2.896, 7.7, 18.592], [10.422, 6.143, 17.059], [7.85, 4.367, 18.682], [5.088, 2.378, 17.349], [0.374, 9.501, 22.765], [6.773, 4.239, 22.331], [7.614, 7.666, 18.589], [0.971, 4.51, 17.661], [9.266, 6.175, 15.321], [3.578, 9.738, 12.17], [6.439, 0.844, 16.938], [8.021, 4.236, 20.746], [8.065, 9.484, 22.71], [5.3, 4.244, 20.941], [1.523, 7.749, 22.336], [0.051, 0.746, 20.948], [2.58, 0.65, 18.555], [2.771, 7.755, 20.749], [3.952, 2.484, 19.123], [9.014, 4.108, 17.005], [8.021, 0.736, 20.752], [5.3, 7.747, 20.943], [9.16, 2.514, 19.165], [6.677, 1.108, 14.978], [0.048, 7.748, 20.949], [4.185, 2.494, 21.231], [6.772, 7.739, 22.334], [3.511, 1.182, 16.888], [6.082, 9.164, 11.469], [1.521, 0.749, 22.339], [8.07, 5.983, 22.704], [9.436, 2.493, 21.233], [6.777, 9.439, 18.808], [5.624, 2.492, 22.758], [2.817, 9.5, 22.709], [5.284, 2.632, 15.329], [3.629, 5.898, 19.136], [9.501, 0.113, 14.052], [8.275, 7.903, 15.32], [10.368, 2.649, 17.507], [7.123, 7.292, 13.674], [7.736, 9.865, 14.915], [7.752, 0.667, 18.624], [2.772, 4.247, 20.745], [2.822, 5.999, 22.7], [2.819, 2.502, 22.707], [9.438, 5.993, 21.232], [1.087, 4.516, 14.056], [1.101, 7.232, 18.245], [6.79, 7.518, 16.51], [9.434, 9.496, 21.236], [6.77, 0.739, 22.336], [3.924, 7.479, 16.902], [5.628, 5.992, 22.755], [4.189, 5.996, 21.227], [9.197, 6.008, 19.017], [0.05, 4.244, 20.947], [9.331, 9.673, 19.032], [1.42, 2.326, 18.764], [1.526, 4.246, 22.334], [4.184, 9.496, 21.234], [5.623, 9.492, 22.762], [2.771, 0.753, 20.752], [2.822, 2.935, 15.093], [6.59, 3.741, 10.806], [1.643, 1.028, 12.093], [4.841, 7.092, 15.244], [4.257, 9.018, 14.597], [8.458, 1.912, 14.618], [3.7, 3.954, 16.925], [2.976, 0.909, 13.923], [6.669, 2.688, 18.595], [9.489, 3.814, 13.886], [1.037, 2.39, 15.847], [6.633, 5.906, 18.627]]}, "structure_after_r2SCAN": {"cell_angstrom": [10.5, 10.5, 28.0], "elements": "O O Si O O Si O O O O Si Si O Si O O Si Si Si O Si O O O Si Si O O O O Si Si O O O O Si O O O O O Si O Si Si O Si O O O O Si O O O O O O O O Si O Si Si Si O O Si O O O O O Hf O O O O O O Hf Hf Hf Hf O Hf Hf O O O O O O O Hf O Hf O O O O O O Hf O Hf Hf O O Hf O Hf O O O O O Hf Hf Hf O O Hf O O O Hf O O O Hf Hf O O Hf O O O O Hf Hf O O Ce O Ce Ce O O O O O Ce O O", "tags": "100111001101111001110010100101000110100000010100001100010110011111110101211221212111122111112222212112211222112221221111111122221112212212112222111111111111", "positions_angstrom": [[0.172, 9.634, 12.68], [4.109, 6.675, 7.364], [1.584, 4.051, 7.888], [9.746, 9.506, 15.553], [8.251, 5.314, 12.733], [1.393, 6.192, 14.23], [2.352, 7.379, 5.611], [8.678, 5.124, 7.505], [2.098, 10.512, 9.62], [6.456, 6.382, 11.167], [1.629, 8.667, 6.332], [7.638, 6.737, 12.288], [8.973, 7.63, 11.796], [1.991, 8.814, 9.52], [3.374, 2.34, 9.846], [1.655, 8.47, 7.958], [7.398, 9.168, 8.42], [9.579, 9.728, 17.386], [7.26, 10.29, 11.158], [8.229, 10.344, 12.404], [3.836, 0.393, 6.189], [2.869, 3.189, 7.42], [5.271, 0.808, 13.304], [0.127, 3.354, 7.723], [3.953, 10.447, 13.586], [7.943, 5.652, 6.14], [7.91, 9.407, 5.32], [0.842, 8.308, 10.543], [6.96, 10.434, 7.5], [0.118, 1.71, 13.368], [5.672, 6.67, 7.784], [6.789, 10.482, 5.88], [5.194, 10.15, 5.639], [3.506, 8.359, 10.028], [4.682, 0.195, 10.088], [5.534, 3.272, 6.546], [0.037, 8.132, 12.008], [0.074, 8.82, 5.844], [6.182, 8.06, 8.48], [6.534, 6.389, 6.453], [7.602, 4.289, 5.268], [2.514, 9.981, 5.937], [3.943, 3.288, 6.19], [3.021, 6.18, 14.145], [9.007, 8.393, 6.046], [4.466, 9.36, 10.944], [3.984, 0.674, 7.795], [2.973, 6.073, 6.358], [8.116, 2.613, 7.171], [3.692, 1.853, 5.435], [8.758, 3.276, 9.554], [1.833, 4.342, 9.482], [9.042, 3.619, 8.019], [3.614, 4.779, 5.536], [7.008, 1.477, 5.235], [8.806, 0.753, 17.155], [8.846, 6.849, 5.494], [2.202, 3.168, 11.885], [8.736, 2.863, 12.086], [8.65, 8.45, 7.645], [5.913, 5.393, 8.752], [3.504, 0.878, 9.277], [7.106, 1.329, 10.64], [7.797, 2.795, 10.798], [2.918, 3.749, 10.552], [5.761, 5.122, 10.375], [0.779, 7.044, 12.949], [4.171, 4.793, 10.703], [7.038, 2.917, 6.005], [7.933, 9.572, 9.855], [1.665, 5.462, 7.109], [0.902, 6.664, 15.671], [-0.184, 6.026, 22.721], [0.632, 10.041, 17.792], [2.151, 4.146, 18.621], [7.456, 7.767, 20.712], [4.736, 0.772, 20.907], [8.821, 8.146, 17.239], [7.5, 2.515, 22.667], [3.179, 9.57, 19.071], [-0.189, 2.526, 22.726], [2.442, 7.721, 18.557], [9.973, 6.188, 17.077], [7.308, 4.42, 18.635], [4.59, 2.374, 17.278], [-0.191, 9.528, 22.727], [6.208, 4.266, 22.294], [7.143, 7.722, 18.544], [0.464, 4.518, 17.623], [8.873, 6.223, 15.293], [3.437, 9.737, 12.17], [5.95, 0.863, 16.884], [7.456, 4.264, 20.709], [7.5, 9.512, 22.673], [4.735, 4.271, 20.904], [0.958, 7.777, 22.298], [-0.514, 0.774, 20.91], [2.072, 0.692, 18.536], [2.206, 7.783, 20.711], [3.417, 2.491, 19.058], [8.489, 4.141, 16.967], [7.456, 0.763, 20.714], [4.735, 7.774, 20.906], [8.598, 2.529, 19.116], [6.332, 1.21, 14.95], [-0.516, 7.776, 20.911], [3.62, 2.522, 21.193], [6.207, 7.767, 22.297], [2.932, 1.25, 16.789], [5.99, 9.217, 11.456], [0.956, 0.776, 22.301], [7.505, 6.011, 22.667], [8.871, 2.521, 21.196], [6.256, 9.469, 18.762], [5.059, 2.52, 22.721], [2.252, 9.528, 22.672], [4.895, 2.701, 15.316], [3.132, 5.903, 19.076], [9.207, 0.278, 14.07], [7.989, 8.033, 15.255], [9.818, 2.685, 17.5], [6.942, 7.43, 13.577], [7.388, 9.992, 14.806], [7.219, 0.693, 18.596], [2.207, 4.274, 20.708], [2.257, 6.026, 22.662], [2.254, 2.529, 22.67], [8.873, 6.02, 21.195], [0.885, 4.606, 14.073], [0.639, 7.266, 18.251], [6.454, 7.669, 16.423], [8.869, 9.523, 21.199], [6.205, 0.766, 22.298], [3.485, 7.571, 16.866], [5.063, 6.02, 22.718], [3.624, 6.023, 21.19], [8.684, 6.047, 18.968], [-0.515, 4.271, 20.91], [8.798, 9.712, 18.999], [0.888, 2.352, 18.712], [0.961, 4.274, 22.296], [3.619, 9.524, 21.197], [5.058, 9.519, 22.725], [2.206, 0.78, 20.715], [2.262, 2.892, 15.121], [6.524, 3.786, 10.786], [1.395, 1.063, 12.023], [4.551, 7.292, 15.256], [4.186, 9.336, 14.69], [8.118, 2.031, 14.596], [3.154, 3.939, 16.851], [2.689, 0.967, 13.821], [6.124, 2.756, 18.536], [9.21, 3.949, 13.938], [0.342, 2.444, 15.738], [6.131, 5.985, 18.504]]}, "run_times": ["melt and quench of 2 cells with the learned potential PET-MAD, 64 runs (156 atoms): 2,606 to 5,207 s each on 4 vCPUs (AMD EPYC, Intel Xeon).", "r²SCAN relaxation, 128 runs (156 atoms): 310 to 4,120 s each on 16 vCPUs (AMD EPYC, Intel Xeon).", "HSE06 single point, 4 runs (156 atoms): 414 to 1,351 s each on 16 vCPUs (AMD EPYC)."]}